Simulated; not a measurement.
{"formula": "InOF", "space_group": "Fddd", "property": "Seebeck coefficient against doping and temperature", "of": {"carriers": "holes"}, "method": {"name": "Boltzmann equation at a constant relaxation time, on r²SCAN's bands with spin–orbit coupling", "program": "The DFT code and BoltzTraP2 26.3.1"}, "notes": ["BoltzTraP2 interpolated the bands from 187 k-points that symmetry leaves distinct, and misses further points near the edges by about 1 meV.", "Each mass is that of one parabolic band with as many holes and the same conductivity or Seebeck coefficient.", "The values without an axis are for grains of all orientations side by side.", "While one sign of carrier conducts, the coefficient depends on how the relaxation time changes with energy, and not on its length. The second set of values has scattering in proportion to the density of states, which in doped crystals missed measurements by more, nearly always falling short, and sometimes had the wrong sign.", "Doping only moves the Fermi level in the static crystal's bands, which is crude at 10²¹ per cm³. Phonon drag and polarons are left out, and whether the crystal can be so doped or so heated isn't calculated.", "The remaining notes are on the crystal's structure and ground state.", "The gap of an oxide of Zn, Cd, In or tetravalent Sn in r²SCAN is often half the real one."], "caution": "Some of these results are doubtful; see the notes after them.", "values": {"net_doping_per_cm3": [1e+18, 1e+19, 1e+20, 1e+21], "seebeck_coefficient_microvolt_per_K": {"300 K": [519, 324, 152, 111], "600 K": [680, 483, 298, 165], "900 K": [769, 571, 377, 202]}, "seebeck_coefficient_with_scattering_by_density_of_states_microvolt_per_K": {"300 K": [452, 257, 85, -11], "600 K": [562, 364, 176, 48], "900 K": [644, 446, 253, 97]}, "seebeck_coefficient_by_axis_microvolt_per_K": {"a": {"300 K": [520, 324, 150, 100], "600 K": [668, 471, 285, 153], "900 K": [753, 555, 361, 188]}, "b": {"300 K": [518, 322, 154, 126], "600 K": [693, 497, 313, 178], "900 K": [780, 582, 388, 209]}, "c": {"300 K": [527, 332, 158, 61], "600 K": [654, 457, 268, 125], "900 K": [773, 576, 384, 234]}}, "conductivity_over_relaxation_time_1e18_per_ohm_m_s": {"300 K": [0.027, 0.27, 2.5, 17], "600 K": [0.02, 0.2, 1.9, 16], "900 K": [0.016, 0.16, 1.6, 14]}, "conductivity_over_relaxation_time_by_axis_1e18_per_ohm_m_s": {"a": {"300 K": [0.037, 0.36, 3.3, 20], "600 K": [0.026, 0.26, 2.4, 18], "900 K": [0.019, 0.19, 1.9, 16]}, "b": {"300 K": [0.039, 0.39, 3.5, 26], "600 K": [0.03, 0.3, 2.9, 25], "900 K": [0.025, 0.25, 2.5, 23]}, "c": {"300 K": [0.0063, 0.063, 0.6, 3.6], "600 K": [0.0044, 0.044, 0.41, 2.8], "900 K": [0.0032, 0.032, 0.31, 2.6]}}, "fermi_level_below_the_valence_band_top_eV": {"300 K": [-0.09, -0.03, 0.05, 0.18], "600 K": [-0.26, -0.14, -0.01, 0.14], "900 K": [-0.47, -0.29, -0.11, 0.1]}, "conductivity_mass_in_electron_masses": {"300 K": [1.0, 1.0, 1.1, 1.7], "600 K": [1.4, 1.4, 1.5, 1.8], "900 K": [1.8, 1.8, 1.8, 2.0]}, "seebeck_mass_in_electron_masses": {"300 K": [1.2, 1.2, 1.3, 4.1], "600 K": [2.1, 2.1, 2.3, 3.5], "900 K": [2.8, 2.8, 2.9, 3.3]}, "highest_power_factor_over_relaxation_time_1e10_W_per_m_K2_s": {"300 K": 20, "600 K": 42, "900 K": 57}, "doping_at_that_power_factor_per_cm3": {"300 K": 1e+21, "600 K": 1e+21, "900 K": 1e+21}, "seebeck_coefficient_at_that_power_factor_microvolt_per_K": {"300 K": 111, "600 K": 165, "900 K": 202}, "gap_of_these_bands_eV": 2.14}, "structure": {"origin_choice": 2, "cell": {"a": 7.06, "b": 8.392, "c": 10.224}, "sites": [["In", "16f", 0.125, 0.4246, 0.125], ["O", "16g", 0.125, 0.125, 0.4884], ["F", "16c", 0, 0, 0]], "relaxed_in": "r²SCAN", "starting_structure": "a measured one from the Crystallography Open Database"}, "ground_state": {"method": "r²SCAN", "program": "dft", "energy_above_hull_meV_per_atom": 0, "magnetic_order": "none"}, "notes_on_the_results": {"notes": ["The bands have a gap of 2.14 eV, against a gap of 2.14 eV without spin–orbit coupling.", "Within 0.3 eV of their top, the valence bands have maxima at Γ (one valley).", "The highest power factor is sought among the dopings of 10¹⁷ to 10²¹ per cm³ that give the coefficient the carriers' own sign, and leave the Fermi level within 0.5 eV of the gap. At 300, 600 and 900 K it is still rising at one of those limits."], "on_the_method": {"known_error": "In our only tests with gaps over 1 eV in r²SCAN, on three oxides and TiCoSb, whose gaps reach 2.2 eV, it fell short of all 14 measured coefficients, typically by a third."}}, "run_times": {"this_property": ["r²SCAN+SOC single point with band energies, 3 runs (12 atoms, 75 k-points): from 10 s (bands at 27 k-points) to 18 s (bands at 126 k-points) on 16 vCPUs (AMD EPYC), summing to 42 s.", "BoltzTraP2, band interpolation and Boltzmann transport (12 atoms, 7 bands, 187 irreducible k-points): 5 s on 4 vCPUs (AMD EPYC).", "BoltzTraP2, band interpolation and search for valleys (12 atoms, 7 bands, 187 irreducible k-points): 3 s on 4 vCPUs (AMD EPYC).", "Together these used 12 vCPU-minutes."]}}